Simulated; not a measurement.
{"material": "amorphous Al₂SiO₅", "defect": "interstitial Na", "method": "These results are calculated by density functional theory, in the hybrid HSE06 unless a key names another functional. The film is modelled by 6 periodic cells, with no surface, which were chosen from 8 for a low energy, a wide gap and few dangling bonds. First the learned potential PET-MAD-S 1.6 quenched them from the melt at about 70 K/ps, with springs to keep hot anions from pairing. r²SCAN then aged each by keeping whichever of over 100 local disturbances lowered it, and r²SCAN+rVV10 relaxed it to zero stress. Plain r²SCAN then relaxed its atoms once more. Each site is a random hollow of a cell. The film only relaxes about the defect, and isn't melted or annealed with it, so an impurity that was there during growth may be bonded otherwise. The search can move the defect by a bond or more, and to another place at each charge. Our plane-wave PAW DFT code relaxed each charge at fixed volume and spin, first in r²SCAN (500 eV) from distorted starts and from the neighbouring charges' structures, and then in HSE06 (450 eV) from the best of those, at the k-point (¼, ¼, ¼), with Γ too for the band edges. Spin–orbit coupling and zero-point motion are left out. Charged cells have Kumagai and Oba's correction, and vertical levels that of Gake et al., both in our own code, with the film's dielectric constants from perturbation theory in r²SCAN, at Γ in one to three of its cells.", "known_error": "In our tests, mostly on vacancies, H and main-group guests in oxides and nitrides, a site's thermodynamic level in HSE06 moved by 0.05 eV in VASP at the same structures (root mean square), by 0.2 in a cell four times as large, and by 0.2 with 60% more starts, which moved a mean of six sites by 0.1. Most hardly moved, and a few by 1 eV or more. Those starts moved HSE06's vertical levels by 0.4 eV, and formation energies in both HSE06 and r²SCAN by 0.2, apart from two sites in Si₃N₄. Where we compared them, HSE06's gaps of such cells lay from about 1.5 eV under measured ones (SiO₂ and AlN) to about 1 over (Nb₂O₅), so whether a level near an edge is in a real film's gap isn't settled.", "check_against_measurements": "In HSE06, eleven vertical levels in amorphous oxides were 0.9 eV from measured absorption, photoemission and detrapping energies (root mean square), which misses our bar of 0.6, though an absorption also has the attraction that these leave out. The error in a change was 1.2 eV, against 2.1 for predicting none. HSE06's thermodynamic levels in two silicate glasses failed against redox potentials in melts: under 80% of pairs were in order, and changes were worse than predicting none. A melt compensates each charge and these cells don't, and the errors follow the defect's charge, by about 1 eV for each unit.", "warnings": ["Some of these results are doubtful; see the notes after them."], "definitions": "A level is the Fermi level at which two relaxed charges are equal in energy, whatever barrier lies between them. A vertical level keeps the atoms of its first charge, and has no attraction between electron and hole. Each method's edges are its own highest filled and lowest empty levels of the same cell with nothing added. They can be tail states, and they and the film's own traps can lie on the miscoordinated atoms that a fast quench leaves. U is the level at which a charge gains an electron less that at which it loses one. It is given only at sites where every carrier is on or beside the defect, and the spin on the Na changes in both steps with no bond between anions made or broken, so its mean needn't be the difference of the mean levels. A carrier counts as spread if under about half of it lies in a sphere of 15 atoms' volume. So small a cell can't hold a shallow, hydrogen-like state. A state with no unpaired electron is spin-restricted. Each method has its own state of each charge, which is the lowest that it found, except that one with a spread carrier has to be 0.7 eV lower to count, and one with a carrier trapped elsewhere 0.5 eV. Charges that weren't tried can be lower, as the film itself can trap further carriers. A bond is any contact within 0.45 Å of the covalent radii's sum that no third atom bridges at over 80°. Formation energies have the Fermi level at the method's own valence edge, and exchange atoms with bcc Na. They leave out what the glass itself gained, where undoing the defect shows a gain. If the Na held all the change, its formal valence would be the charge. An atom's spin or share is that in its Voronoi cell.", "charges_tried": ["+1", "0"], "site": "1 of 6", "place_angstrom": [0.04, 8.76, 7.96], "the_host_cells_atoms_by_number_of_bonds_in_r2scan": {"Al": {"4": 12, "5": 13, "6": 3}, "O": {"2": 24, "3": 45, "4": 1}, "Si": {"4": 14}}, "structure_before_relaxing_made_from_the_r2scan_host": {"lattice_angstrom": [[10.888, -0.079, 0.118], [-0.082, 11.377, -0.015], [0.118, -0.008, 10.495]], "positions_angstrom": {"Al1": [5.5, 3.49, 6.56], "Al2": [3.25, 6.73, 4.83], "Al3": [6.66, 0.63, 7.4], "Al4": [4.6, 1.28, 4.13], "Al5": [5.58, 9.27, 8.54], "Al6": [2.95, 8.2, 7.09], "Al7": [7.07, 10.8, 4.66], "Al8": [3.41, 3.93, 8.96], "Al9": [7.32, 7.3, 9.79], "Al10": [5.55, 6.61, 2.05], "Al11": [2.22, 10.09, 4.27], "Al12": [3.29, 8.35, 0.02], "Al13": [9.61, 1.82, 4.29], "Al14": [3.8, 2.05, 1.01], "Al15": [4.62, 9.95, 5.51], "Al16": [9.02, 7.96, 2.28], "Al17": [9.33, 3.24, 0.22], "Al18": [4.74, 3.98, 3.48], "Al19": [0.73, 3.46, 8.5], "Al20": [0.29, 7.69, 0.63], "Al21": [0.45, 5.85, 3.08], "Al22": [9.62, 0.6, 8.81], "Al23": [5.57, 4.76, 10.39], "Al24": [9.42, -0.14, 6.18], "Al25": [1.47, 1.46, 10.24], "Al26": [2.8, 3.67, 5.83], "Al27": [2.96, 6.21, 1.85], "Al28": [4.69, -0.07, 9.98], "O29": [5.91, 11.35, 5.91], "O30": [1.87, 6.25, 0.49], "O31": [9.1, 10.78, 9.96], "O32": [1.72, 8.86, 0.59], "O33": [4.51, 9.3, 7.14], "O34": [0.99, 4.33, 2.47], "O35": [4.35, 5.15, 2.04], "O36": [3.22, 8.73, 5.03], "O37": [10.42, 9.11, 1.55], "O38": [6.43, 4.31, 2.99], "O39": [10.54, 5.6, 7.31], "O40": [1.7, 6.98, 6.1], "O41": [3.65, 11.17, 4.59], "O42": [5.31, 0.79, 0.88], "O43": [8.51, 4.02, 7.63], "O44": [0.67, 11.32, 0.34], "O45": [1.83, 0.62, 6.98], "O46": [5.75, 11.18, 8.64], "O47": [1.2, 3.31, 6.74], "O48": [8.55, 3.14, 4.03], "O49": [3.86, 3.46, 7.25], "O50": [7.46, 1.96, 1.91], "O51": [10.23, 4.3, 9.44], "O52": [8.65, 0.37, 4.58], "O53": [5.95, 7.41, 8.39], "O54": [0.13, 1.73, 8.78], "O55": [10.65, 5.82, 4.75], "O56": [7.1, 9.13, 9.48], "O57": [8.29, 8.26, 0.65], "O58": [6.04, 5.1, 6.8], "O59": [0.31, 7.16, 9.46], "O60": [4.07, 7.54, 1.37], "O61": [4.59, 5.35, 8.96], "O62": [3.29, 0.87, 10.16], "O63": [10.76, 2.5, 0.82], "O64": [1.71, 10.34, 2.67], "O65": [2.11, 6.65, 3.3], "O66": [5.18, 2.76, 5.01], "O67": [10.33, 6.69, 2.04], "O68": [6.23, 6.29, 0.43], "O69": [0.82, 10.29, 5.3], "O70": [8.49, 6.39, 8.93], "O71": [5.0, 6.9, 3.96], "O72": [6.0, 9.29, 4.45], "O73": [4.32, 2.37, 2.73], "O74": [2.09, 2.12, 1.46], "O75": [2.94, 7.51, 8.95], "O76": [10.37, 10.71, 7.55], "O77": [4.47, 9.56, 9.96], "O78": [8.22, 9.8, 5.94], "O79": [1.95, 5.09, 8.53], "O80": [2.09, 2.92, 9.43], "O81": [8.64, 4.15, 1.52], "O82": [7.24, 10.61, 1.37], "O83": [10.53, 1.4, 5.81], "O84": [4.4, 3.42, 10.45], "O85": [9.08, 8.65, 3.85], "O86": [10.01, 7.87, 6.25], "O87": [4.07, 6.78, 6.61], "O88": [3.51, 4.82, 4.71], "O89": [7.44, 7.35, 5.41], "O90": [6.46, 2.4, 7.64], "O91": [2.37, 2.19, 4.96], "O92": [6.1, 0.36, 3.41], "O93": [8.39, 0.65, 7.43], "O94": [6.95, 4.0, 9.73], "O95": [1.82, 9.41, 7.62], "O96": [7.05, 7.41, 2.75], "O97": [10.97, 1.81, 3.29], "O98": [8.54, 2.11, 9.55], "Si99": [5.19, 6.17, 7.63], "Si100": [6.59, 0.62, 1.87], "Si101": [9.37, 5.23, 8.34], "Si102": [0.11, 6.65, 5.99], "Si103": [1.21, 1.78, 6.04], "Si104": [7.61, 3.11, 8.62], "Si105": [8.76, 8.36, 5.39], "Si106": [0.76, 2.8, 2.06], "Si107": [6.39, 7.7, 4.22], "Si108": [1.0, 10.53, 6.9], "Si109": [7.76, 3.45, 2.67], "Si110": [1.74, 6.44, 9.34], "Si111": [7.97, 9.81, 0.13], "Si112": [0.88, 10.13, 1.33], "Na113": [0.04, 8.76, 7.96]}}, "gap_in_hse06_ev": 5.77, "gap_in_r2scan_ev": 4.63, "levels": [{"charges": "+1/0", "above_valence_edge_in_hse06_ev": 5.67, "below_conduction_edge_in_hse06_ev": 0.1, "above_valence_edge_in_r2scan_ev": 4.74, "notes_on_hse06": ["Here a carrier lies mainly on the film's atoms beyond the defect's first neighbours at charge 0, in a trap that the film has anyway or that the defect made."]}], "states_in_hse06": [{"charge": "+1", "unpaired_electrons": 0, "lowest_of_the_charges_tried_at_fermi_levels": "below 5.67 eV", "formation_energy_in_r2scan_ev": -4.58, "correction_included_in_hse06_ev": 0.39, "bonds_of_the_added_Na": "O at 2.22, O at 2.30, O at 2.40, O at 2.58, O at 2.70, O at 2.75 Å", "unpaired_electrons_tried_in_either_method": [0], "starts": {"HSE06": 1, "r²SCAN": 7}, "largest_force_ev_per_angstrom": 0.012, "relaxed_positions_of_atoms_that_moved_over_0.15_angstrom": {"Al20": [0.4, 7.64, 0.73], "O31": [9.14, 10.65, 9.85], "Na113": [-0.81, 8.74, 8.4]}}, {"charge": "0", "unpaired_electrons": 1, "carriers": "some trapped elsewhere in the film", "lowest_of_the_charges_tried_at_fermi_levels": "above 5.67 eV", "formation_energy_in_r2scan_ev": 0.16, "bonds_of_the_added_Na": "O at 2.23, O at 2.33, O at 2.38, O at 2.50, O at 2.66, O at 2.75 Å", "atoms_with_most_spin": [{"atom": "Al5", "spin": 0.38, "from_the_added_atom_angstrom": 4.5, "bonds": "O at 1.81, O at 1.84, O at 1.92, O at 1.99, O at 2.03 Å"}, {"atom": "Al3", "spin": 0.12, "from_the_added_atom_angstrom": 4.9, "bonds": "O at 1.70, O at 1.75, O at 1.76, O at 1.87 Å"}], "other_minima": [{"uncorrected_energy_over_this_in_hse06_ev": 0.21, "unpaired_electrons": 1, "carriers": "some spread over the cell"}], "unpaired_electrons_tried_in_either_method": [1], "starts": {"HSE06": 3, "r²SCAN": 14}, "largest_force_ev_per_angstrom": 0.018, "relaxed_positions_of_atoms_that_moved_over_0.15_angstrom": {"Al5": [5.68, 9.4, 8.38], "Al10": [5.63, 6.4, 2.12], "Al20": [0.44, 7.63, 0.74], "O29": [5.86, 11.46, 5.81], "O31": [9.12, 10.59, 9.79], "O33": [4.35, 9.38, 7.15], "O46": [5.69, 11.36, 8.7], "O56": [6.97, 9.09, 9.65], "O78": [8.3, 9.85, 5.8], "O82": [7.37, 10.74, 1.34], "O95": [1.66, 9.35, 7.6], "Na113": [-0.8, 8.75, 8.41]}}], "notes_on_the_results": {"warnings": ["HSE06 often shares a hole between two O in silica, as at five of our six sites of Al there, where spin resonance finds it on one."]}}